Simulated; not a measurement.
{"formula": "TiTaMoO6", "space_group": "P-31c", "property": "Raman spectrum", "method": {"name": "harmonic modes at Γ, from force constants by displacements in r²SCAN+U, and Raman tensors by perturbation theory in PBEsol, with Placzek's formula for a powder's areas at 532 nm and 300 K, off resonance", "program": "The DFT code, with our own scripts for the modes, their symmetries and their areas", "known_error": "In our tests on 11 magnets with a gap, ten of them with a U, half of 62 measured Raman lines were met within 1.2%, and nine in ten within 3.8%; none of those crystals had an imaginary mode at Γ."}, "notes": ["Strongest means of largest area. Widths aren't calculated, and a narrow line may stand taller.", "At third order the DFT code takes a magnet only in a GGA without a U, whose gap is usually far too narrow, and the response may then be several times too large. So the lines' areas, the permittivity and any longitudinal frequency are unsettled, and nothing that rests on them counts as a value.", "Only a few kinds of bond are examined in naming a mode's motion, so it may also stretch others.", "Scattering by magnons is left out.", "The values leave out spin–orbit coupling.", "The remaining notes are on the crystal's structure and ground state.", "The gap in r²SCAN+U may be too narrow, but a U on Mo or W can also open a gap in a crystal that is really a metal.", "r²SCAN+U can choose the wrong magnetic order, or give one to a crystal that really has none."], "caution": "Some of these results are doubtful; see the notes after them.", "structure": {"cell": {"a": 5.135, "c": 8.986}, "sites": [["Ti", "2c", "1/3", "2/3", 0.25], ["Ta", "2d", "2/3", "1/3", 0.25], ["Mo", "2b", 0, 0, 0], ["O", "12i", 0.0027, 0.3504, 0.1335]], "relaxed_in": "r²SCAN+U (U = 1.4 eV on Ti and 2.7 eV on Mo)", "starting_structure": "a calculated one from the Alexandria database"}, "values": {"lines_allowed_by_symmetry": 11, "strongest_line_cm-1": null, "strongest_line_percent_of_area": null, "strongest_line_efficiency_1e-9_per_cm_per_sr": null, "total_efficiency_1e-9_per_cm_per_sr": null, "lines": [{"frequency_cm-1": 115, "symmetry": "Eg", "area_percent_of_strongest": null, "kinetic_energy_and_motion": "Ta 74%, Ti 15%"}, {"frequency_cm-1": 242, "symmetry": "Eg", "area_percent_of_strongest": null, "kinetic_energy_and_motion": "O 91%"}, {"frequency_cm-1": 283, "symmetry": "Eg", "area_percent_of_strongest": null, "kinetic_energy_and_motion": "O 89%"}, {"frequency_cm-1": 369, "symmetry": "Eg", "area_percent_of_strongest": null, "kinetic_energy_and_motion": "Ti 70%, Ta 15%"}, {"frequency_cm-1": 409, "symmetry": "A1g", "area_percent_of_strongest": null, "kinetic_energy_and_motion": "O 100%"}, {"frequency_cm-1": 446, "symmetry": "Eg", "area_percent_of_strongest": null, "kinetic_energy_and_motion": "O 99%"}, {"frequency_cm-1": 463, "symmetry": "Eg", "area_percent_of_strongest": null, "kinetic_energy_and_motion": "O 99%; stretches Ti–O"}, {"frequency_cm-1": 579, "symmetry": "Eg", "area_percent_of_strongest": null, "kinetic_energy_and_motion": "O 99%; stretches Ta–O"}, {"frequency_cm-1": 640, "symmetry": "Eg", "area_percent_of_strongest": null, "kinetic_energy_and_motion": "O 97%; stretches Ta–O"}, {"frequency_cm-1": 645, "symmetry": "A1g", "area_percent_of_strongest": null, "kinetic_energy_and_motion": "O 100%; stretches Ti–O"}, {"frequency_cm-1": 755, "symmetry": "A1g", "area_percent_of_strongest": null, "kinetic_energy_and_motion": "O 100%; stretches Ta–O"}], "optical_modes_by_where_symmetry_allows_them": {"Raman": "3A1g + 8Eg", "infrared": "5A2u + 9Eu", "neither Raman nor infrared": "4A1u + 5A2g"}, "mean_electronic_permittivity_in_PBEsol": null}, "ground_state": {"method": "r²SCAN+U", "program": "dft", "energy_above_hull_meV_per_atom": 42, "magnetic_order": "antiferromagnetic"}, "notes_on_the_results": {"notes": ["By the unsettled areas, the line of largest area, at 755 cm⁻¹ and of symmetry A1g, has an efficiency of 114946 × 10⁻⁹ per cm and steradian, and 44% of the area of all the lines. Together, they have 263923 × 10⁻⁹ per cm and steradian.", "The line at 645 cm⁻¹ is 79% as strong as the strongest, so the calculation's error could make them change places.", "In the vibration at 755 cm⁻¹, with the largest move of an atom taken as 0.1 Å, the first-order changes of length include +0.02 Å for Ti–O (1.96 Å long), +0.10 Å for Ta–O (1.98 Å long) and −0.08 Å for Mo–O (2.16 Å long).", "With a least direct gap of only 0.79 eV in PBEsol, the Raman strengths are rough, and in our test a gap of 1.2 eV gave ZnO the wrong strongest line. They grow fast as a gap narrows, so any error in the gap shows in them, and a laser of 2.33 eV that is near the real gap, or above it, gives other strengths, by resonance.", "An imaginary frequency means that in r²SCAN+U the crystal would distort along that vibration. Moving the atoms along the vibration at 27i cm⁻¹ would lower the space group to P-3.", "An imaginary mode, A2g at 27i cm⁻¹, isn't Raman-active, and so isn't among the lines.", "Its harmonic spectrum, by frozen waves, has a mode of 27i cm⁻¹ at Γ, so the crystal may distort at 0 K, and all of this is for the undistorted structure."]}, "run_times": {"this_property": ["r²SCAN+U finite-difference Γ-point phonons with their ground state (18 atoms, 75 k-points, spin-polarised): 2.1 min on 16 vCPUs (AMD EPYC).", "PBEsol single point, 2 runs (18 atoms, 48 k-points, spin-polarised): 5 to 6 s each on 4 vCPUs (AMD EPYC).", "PBEsol single point (18 atoms, 320 k-points, spin-polarised): 16 s on 16 vCPUs (Intel Xeon).", "PBEsol DFPT Raman tensors and χ⁽²⁾ with their ground state (18 atoms, 75 k-points, 144-point k-mesh for the field's response in a reduced basis, spin-polarised): 22 min on 16 vCPUs (AMD EPYC).", "PBEsol single point with band energies, 2 runs (18 atoms, 320 k-points, spin-polarised): 18 s (bands at 29 k-points) and 26 s (bands at 106 k-points) on 16 vCPUs (Intel Xeon).", "Together these used 6.8 vCPU-hours."]}}